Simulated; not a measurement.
{"formula": "ScPS4", "space_group": "P-1", "property": "surface energy and band edges", "of": {"face": "(0 1 0)", "termination": "S, with S at 1.29 Å and P at 1.46 Å beneath it as cut"}, "method": {"name": "r²SCAN+rVV10 on a slab, with HSE06 for the band edges that are marked so", "program": "dft", "known_error": "In our tests on ten faces, ionisation energies were on average 0.4 eV off in HSE06 and 0.8 in r²SCAN, and up to 1.1 and 1.7 too low (MgO), and seven faces' affinities 0.3 and 0.4 eV off on average, and up to 0.9 and 1.2; the surface energy is untested."}, "notes": ["Layers, chains or molecules can stay where the learned potential left them, with forces under the limit, so the outer atoms' moves are unsure.", "The cut breaks 4.8 Sc–S (2.78 Å) bonds per nm², for the two new faces together.", "The slab is bare and stoichiometric. A learned potential (PET-OMat) chose its cut and starting positions, from which r²SCAN+rVV10 relaxed it, with its middle held. A reconstruction may have been missed.", "The remaining notes are on the crystal's structure and ground state.", "The gap in r²SCAN+rVV10 is typically 20 to 30% too narrow, by our tests."], "values": {"surface_energy_J_per_m2": 0.19, "ionisation_energy_eV": 6.77, "electron_affinity_eV": 4.78, "ionisation_energy_hse06_eV": 7.18, "electron_affinity_hse06_eV": 4.45, "gap_at_face_eV": 1.99, "tensile_surface_stress_averaged_over_directions_N_per_m": 0.1, "outer_atoms_move_out_from_slab_middle_A": {"S": 0.01}}, "structure": {"cell": {"a": 6.199, "b": 6.452, "c": 6.679, "alpha": 85.72, "beta": 88.61, "gamma": 81.59}, "sites": [["Sc", "2i", 0.2055, 0.1967, 0.0648], ["P", "2i", 0.3095, 0.7653, 0.8086], ["S", "2i", 0.0836, 0.0285, 0.745], ["S", "2i", 0.1162, 0.5366, 0.7827], ["S", "2i", 0.403, 0.7817, 0.0998], ["S", "2i", 0.4229, 0.2612, 0.3677]], "relaxed_in": "r²SCAN+rVV10", "starting_structure": "a calculated one from the Materials Project", "slab": {"atoms": 36, "thickness_A": 19.1, "surface_cell": {"a": 6.2, "b": 6.68, "gamma": 91.4}}}, "ground_state": {"method": "r²SCAN+rVV10", "program": "dft", "energy_above_hull_meV_per_atom": 0, "magnetic_order": "none"}, "run_times": {"this_property": ["The learned potential PET-OMat, first guess at the structure, which DFT may not use (12 atoms): 9 s on 4 vCPUs (Intel Xeon).", "The learned potential PET-OMat, screening and relaxations of candidate slabs, 3 runs (at most 128 atoms): from 60 s (1 face) to 6.8 min (15 faces) on 16 vCPUs, summing to 9.0 min.", "r²SCAN+rVV10 relaxation in a fixed cell (24 atoms, 9 k-points, cell with vacuum, 5 steps): 28 s on 4 vCPUs (Intel Xeon 6975P-C).", "r²SCAN+rVV10 relaxation in a fixed cell, 7 runs (cell with vacuum): from 17 s (36 atoms, 9 k-points, 4 steps) to 28 s (36 atoms, 6 k-points, 7 steps) on 16 vCPUs (AMD EPYC), summing to 2.7 min.", "r²SCAN+rVV10 single point, 11 runs: from 10 s (36 atoms, 4 k-points, cell with vacuum) to 27 s (60 atoms, 12 k-points, cell with vacuum) on 16 vCPUs, summing to 3.2 min.", "r²SCAN+rVV10 single point, 4 runs: from 8 s (12 atoms, 4×4×4 k-mesh) to 20 s (24 atoms, 4 k-points, cell with vacuum) on 4 vCPUs, summing to 63 s.", "r²SCAN+rVV10 single point with band energies, 4 runs (bands at 20 k-points, cell with vacuum): from 27 s (36 atoms, 16 k-points) to 64 s (60 atoms, 12 k-points) on 16 vCPUs (AMD EPYC), summing to 2.8 min.", "r²SCAN+rVV10 single point with band energies, 2 runs (12 atoms, bands at 1 k-point): 9 s (36 k-points) and 11 s (48 k-points) on 4 vCPUs (AMD EPYC).", "HSE06 single point with band energies (12 atoms, 48 k-points, bands at 4 k-points): 21 s on 16 vCPUs (AMD EPYC).", "HSE06 single point, 4 runs (4 k-points, cell with vacuum): from 3.0 min (24 atoms) to 9.6 min (36 atoms) on 16 vCPUs (AMD EPYC), summing to 24 min.", "Together these used 11 vCPU-hours.", "These runs were for 4 cuts of its faces together."]}}